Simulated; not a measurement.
{"material": "amorphous As₅Se₅₀Te₄₅", "nominal_atomic_percent": {"As": 5.0, "Se": 50.0, "Te": 45.0}, "how_its_cells_were_made": "A learned potential (a NEP) cooled 6 melts of about 100 atoms (starting temperature 1200 K) at 0.7 K/ps, under 0.3 GPa, and another, PET-MAD, annealed them. VASP, in r²SCAN+rVV10 without spin, then relaxed each glass's atoms and volume at 0 K. The melts were cooled under a load, which was chosen to bring six trial glasses near their measured densities. So fast a quench leaves more disorder than a real glass has, and the composition may really crystallise or unmix.", "cells": 5, "density": {"method": "The volume that VASP's r²SCAN+rVV10 gave after the learned potential's quench.", "known_error": "It was about 4% under the measured density in 32 chalcogenide glasses and films.", "g_per_cm3": 5.11}, "thermal_conductivity": {"method": "Calculated by the harmonic theory of Allen and Feldman, in r²SCAN+rVV10 without spin, by our plane-wave PAW DFT code. That relaxed each cell's atoms again at its volume, to 0.003 eV/Å, and found its force constants by perturbation theory, at 300 eV and Γ. They were interpolated to 4×4×4 wavevectors, with the long-ranged forces of the Born charges. Those forces are left out in cells 2, 4 and 5, and the levels there are smeared by 0.05 eV. A mode's diffusivity sums its couplings to the others by the heat flux, and we gave that sum's delta function a Gaussian's standard deviation of 0.28 to 0.3 meV, which is four spacings of the lower half of the modes. The modes have Bose–Einstein statistics, and the structure is frozen at every temperature. Anharmonicity, the long free paths of sound waves, any electrons' heat and a film's interfaces are left out.", "known_error": "It usually reads low, and it failed its check on changes. For about 35 chalcogenide glasses and films at room temperature, it gave a median of about 0.75 of the measured value, and 0.6 to 1.15 for eight in ten. Most bulk selenides read about 0.7, as did Ge₂Sb₂Te₅, the best-measured film, while one laboratory's films and two Te-rich glasses mostly read high. It followed the changes among bulk Ge–Ga–Se glasses, but among like tellurides it did worse than assuming none. Other temperatures are unchecked, and many such glasses soften or crystallise below 600 K.", "numerical_tests": "In tests on about ten chalcogenide cells, another k-point moved the value at 300 K by up to 4%, and the recommended 500 eV by about 1% at most. Leaving out the Born charges' forces lowered it by 2 to 6%. VASP's force constants, with our own sum, gave 7% more in one cell. Twice the atoms moved GeSe₂'s by −1 ± 3%.", "cautions": ["Some of these results are doubtful; see the notes after them."], "at_300_k_w_per_m_k": 0.138, "its_standard_error_over_the_cells": 0.003, "by_cell_at_300_k_w_per_m_k": {"1": 0.133, "2": 0.152, "3": 0.138, "4": 0.135, "5": 0.134}, "thermal_diffusivity_at_300_k_mm2_per_s": 0.113, "by_temperature_w_per_m_k": {"100 K": 0.13, "150 K": 0.135, "200 K": 0.137, "250 K": 0.138, "300 K": 0.138, "400 K": 0.139, "500 K": 0.139, "600 K": 0.139}, "notes_on_the_results": {"cautions": ["In cells 2, 4 and 5, some interpolated modes away from Γ are imaginary, and are left out.", "Cell 4: Its response to a field was very uneven, or off by over 10% by the program's estimate, so it was run again without the field."]}}, "minimum_thermal_conductivity": {"method": "Cahill and Pohl's formula, for comparison, with the speeds of sound from Voigt's averages of VASP's r²SCAN+rVV10 elastic constants. For those a learned potential proposed how the ions follow a strain.", "known_error": "It reads high. For about 35 chalcogenides, the value at 300 K was a median 1.3 times the measured one, and 1.1 to 2.1 for eight in ten. Such cells' Young's moduli average about 14% under the measured ones, so the speeds are probably a little low.", "longitudinal_and_transverse_speeds_km_per_s": [2.1, 1.11], "at_300_k_w_per_m_k": 0.23, "at_high_temperature_w_per_m_k": 0.23}, "thermodynamics": {"method": "Our harmonic sums over the same r²SCAN+rVV10 modes of our DFT code, at constant volume.", "known_error": "They weren't checked against measurements. They leave out anharmonicity, expansion, the glass transition and the configurational entropy.", "heat_capacity_j_per_g_k": {"100 K": 0.197, "150 K": 0.221, "200 K": 0.232, "250 K": 0.237, "300 K": 0.24, "400 K": 0.243, "500 K": 0.245, "600 K": 0.246}, "vibrational_entropy_at_300_k_j_per_k_and_mole_of_atoms": 47.9, "zero_point_energy_mev_per_atom": 20.1}, "vibrations": {"method": "Our sums over the same harmonic r²SCAN+rVV10 modes and Allen–Feldman diffusivities of our DFT code, with the cells pooled. A participation ratio is 1 where all atoms share a mode's energy equally.", "known_error": "They weren't checked against measurements. In four cells of various glasses, VASP's wavenumbers agreed within about 5 cm⁻¹ (root mean square). So small a cell describes the lowest band poorly, and overstates a localised mode's participation ratio.", "columns": ["per cent of the modes", "their mean diffusivity in mm²/s", "per cent of the conductivity at 300 K", "their mean participation ratio at Γ", "per cent of the infrared intensity at Γ, by the Born charges of cells 1 and 3"], "by_wavenumber_per_cm": {"0 to 20": [4.2, 0.4, 15.2, 0.41, 0.8], "20 to 40": [12.6, 0.248, 28.6, 0.49, 4.2], "40 to 60": [14.5, 0.177, 23.4, 0.48, 7.3], "60 to 80": [13.6, 0.125, 15.3, 0.44, 9.3], "80 to 100": [11.6, 0.089, 9.4, 0.37, 12.7], "100 to 120": [7.9, 0.051, 3.6, 0.24, 7.7], "120 to 140": [4.2, 0.021, 0.8, 0.11, 8.5], "140 to 160": [5.1, 0.021, 0.9, 0.09, 11.1], "160 to 180": [5.5, 0.017, 0.8, 0.08, 11.1], "180 to 200": [5.3, 0.015, 0.7, 0.08, 8.7], "200 to 220": [7.0, 0.015, 0.9, 0.09, 8.9], "220 to 240": [4.3, 0.008, 0.3, 0.06, 5.4], "240 to 260": [2.9, 0.004, 0.1, 0.04, 3.6], "260 to 280": [1.3, 0.001, 0.0, 0.03, 0.6], "280 to 300": [0.1, 0.0, 0.0, 0.02, 0.0]}}, "notes_on_the_results": {"remarks": ["One melt gave no relaxation. The relaxation stalled."]}, "run_times": ["r²SCAN+rVV10 relaxation, perturbation theory with a field and Allen–Feldman sums in our DFT code, 3 runs (99 to 101 atoms): 3,239 to 3,611 s each on 16 vCPUs (AMD EPYC).", "r²SCAN+rVV10 relaxation, perturbation theory and Allen–Feldman sums in our DFT code, 3 runs (99 to 101 atoms): 1,047 to 3,288 s each on 16 vCPUs (AMD EPYC)."]}